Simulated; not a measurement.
{"formula": "Ti2Nb4Ga3C3", "space_group": "C2/c", "property": "relaxed structure and formation energy", "method": {"name": "r²SCAN", "program": "dft", "known_error": "On alloys and other crystals with few anions or none in our tests, it missed measured formation enthalpies by 0.05 eV per atom and volumes by 1.5% on average. Its competing phases and elements may have used any of our builds. Put on one zero, their energies agreed within 0.13 meV per atom in nine of ten, but about one magnetic run in fifty ended in another state."}, "notes": ["A learned potential took the relaxation's first steps, and DFT finished it. No distortion of lower symmetry was looked for, except any that an order of spins or orbitals brings, so the crystal may be unstable against one.", "The hull is built from a list of measured and predicted phases of these elements, in the same method. Most of those were relaxed by a learned potential and then loosely by DFT, which in a few left the potential's cell as it was.", "In our tests the cohesive energies of 22 transition metals missed by 0.4 eV per atom on average, and a compound carries its elements' errors in proportion.", "The states at the Fermi level are averaged over about 0.1 eV.", "A label such as Nb1 counts that element's sites, in the structure's order.", "The formation energy is relative to ω-Ti (lower in r²SCAN than its usual form), bcc Nb, α-Ga and graphite.", "Our list of phases has no other structure of this formula, so none was compared."], "structure": {"cell": {"a": 9.31, "b": 5.379, "c": 13.879, "beta": 102.91}, "sites": [["Ti", "8f", 0.0537, 0.0827, 0.9124], ["Nb", "8f", 0.1132, 0.4156, 0.09], ["Nb", "8f", 0.2206, 0.4172, 0.4099], ["Ga", "4e", 0, 0.5966, 0.25], ["Ga", "8f", 0.1602, 0.0769, 0.2501], ["C", "4c", 0.25, 0.25, 0], ["C", "8f", 0.0822, 0.2467, 0.5]], "relaxed_in": "r²SCAN", "before_relaxation": {"source": "a calculated one from the Open Quantum Materials Database", "space_group": "C2/c", "cell": {"a": 9.34, "b": 5.406, "c": 13.957, "beta": 102.89}, "sites": [["Ti", "8f", 0.0537, 0.0824, 0.9126], ["Nb", "8f", 0.1131, 0.4159, 0.0896], ["Nb", "8f", 0.2208, 0.4178, 0.4104], ["Ga", "4e", 0, 0.5969, 0.25], ["Ga", "8f", 0.1611, 0.0816, 0.2502], ["C", "4c", 0.25, 0.25, 0], ["C", "8f", 0.0823, 0.2466, 0.5]]}}, "values": {"formation_energy_eV_per_atom": -0.708, "energy_above_hull_meV_per_atom": 0, "cohesive_energy_eV_per_atom": 6.25, "band_gap_eV": 0.0, "states_at_fermi_level_per_eV_per_atom": 0.33, "unenhanced_sommerfeld_coefficient_mJ_per_K2_per_mol_of_atoms": 0.77, "density_g_per_cm3": 6.99, "volume_Å3_per_atom": 14.11, "magnetic_order": "none", "dimensions_of_bonding": 3, "is_polar": false, "nearest_neighbours_Å": {"Ti–C": 2.13, "Nb–C": 2.16, "Ti–Ga": 2.79}, "neighbours": {"Ti": "3 C (2 at 2.13 and 1 at 2.15 Å), 3 Ga at 2.79 Å, 1 Ti at 2.96 Å and 8 Nb (2 at 3.00, 2 at 3.09 and 4 at 3.11 Å)", "Nb1 and Nb2": "3 C at 2.16 to 2.19 Å, 3 Ga at 2.83 Å, 4 Ti at 3.00 to 3.11 Å and 5 Nb at 3.03 to 3.11 Å", "Ga1 and Ga2": "2 Ti at 2.79 Å, 4 Nb at 2.83 Å and 6 Ga at 2.98 to 3.17 Å [anticuboctahedron]", "C1": "2 Ti at 2.15 Å and 4 Nb (2 at 2.16 and 2 at 2.17 Å) [CTi₂Nb₄ octahedron]", "C2": "2 Ti at 2.13 Å and 4 Nb (2 at 2.16 and 2 at 2.19 Å) [CTi₂Nb₄ octahedron]"}, "lowest_mixture_of_other_formulas": [{"formula": "TiNbGaC", "space_group": "P-6m2", "share_of_atoms": 0.667, "formation_energy_eV_per_atom": -0.76, "structure_is_from": "OQMD"}, {"formula": "Nb2GaC", "space_group": "P6_3/mmc", "share_of_atoms": 0.333, "formation_energy_eV_per_atom": -0.604, "structure_is_from": "the Materials Project"}], "energy_above_that_mixture_meV_per_atom": 0}, "notes_on_the_results": {"notes": ["Through its 3 C, Ti shares edges with 1 Ti and 2 Nb, and corners with 1 Ti (Ti–C–Ti 180°) and 8 Nb. Through its 3 C, each Nb shares edges with 1 Ti and 2 Nb, and corners with 4 Ti and 5 Nb (Nb–C–Nb 91 to 180°). That count leaves out Ga.", "The relaxed crystal is itself among the listed phases, one from OQMD.", "No lower state came from starting with parallel or opposed spins."]}, "run_times": {"relaxation_and_ground_state": ["The learned potential PET-MAD, first guess at the structure, which DFT may not use (24 atoms): 15 s on 4 vCPUs (AMD EPYC).", "r²SCAN single point, 11 runs: from 13 s to 48 s (both of those: 24 atoms, 96 k-points, spin-polarised, light settings) on 16 vCPUs, summing to 5.3 min.", "r²SCAN relaxation (24 atoms, 120 k-points, 5 steps): 25 s on 16 vCPUs (Intel Xeon).", "r²SCAN single point with band energies (24 atoms, 144 k-points, bands at 164 k-points): 45 s on 16 vCPUs (Intel Xeon).", "Together these used 1.8 vCPU-hours."]}}